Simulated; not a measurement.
{"formula": "Cs2In2(Te4O10)(TeO3)2", "space_group": "P-1", "property": "relaxed structure and ground state", "method": {"name": "rVV10", "program": "VASP 6.6.1", "in_general": "The crystal is relaxed with density functional theory in VASP, a plane-wave PAW code, using rVV10, a nonlocal van der Waals functional, with spin. DFT starts from a learned potential's guess (PET-MAD or PET-OMat) where that lies near the starting structure, and from the starting structure too where the guess goes far. A few collinear magnetic orders are tried wherever a moment survives, and the relaxation keeps the starting symmetry unless such an order lowers it. All this is at 0 K, for perfectly ordered crystals, without zero-point energy, spin–orbit coupling or a Hubbard U. VASP gives the energies, forces and stresses, and our own optimiser moves the atoms and the cell, with the stress corrected for the finite cutoff."}, "notes": ["Its formula, as written here, counts as 2 formula units."], "values": {"volume_Å3_per_atom": 18.33, "density_g_per_cm3": 5.29, "formation_energy_eV_per_atom": -1.398, "band_gap_eV": 2.86, "least_direct_gap_eV": 2.86, "magnetic_order": "none"}, "structure": {"cell": {"a": 5.894, "b": 7.778, "c": 11.388, "alpha": 80.13, "beta": 89.33, "gamma": 68.17}, "sites": [["Cs", "2i", 0.175, 0.6095, 0.3365], ["In", "1a", 0, 0, 0], ["In", "1f", 0.5, 0, 0.5], ["Te", "2i", 0.0822, 0.8258, 0.6512], ["Te", "2i", 0.2316, 0.4972, 0.9196], ["Te", "2i", 0.4836, 0.0342, 0.1649], ["O", "2i", 0.1154, 0.4437, 0.1062], ["O", "2i", 0.1628, 0.2296, 0.4238], ["O", "2i", 0.2237, 0.7421, 0.933], ["O", "2i", 0.2562, 0.5662, 0.7316], ["O", "2i", 0.2458, 0.1315, 0.9103], ["O", "2i", 0.2608, 0.9084, 0.1585], ["O", "2i", 0.2899, 0.8138, 0.5207], ["O", "2i", 0.3804, 0.073, 0.6754]], "relaxed_in": "rVV10", "starting_structure": "a measured one from the Crystallography Open Database", "before_relaxation": {"space_group": "P-1", "cell": {"a": 5.808, "b": 7.746, "c": 11.288, "alpha": 79.55, "beta": 89.42, "gamma": 69.38}, "sites": [["Cs", "2i", 0.1813, 0.61, 0.3391], ["In", "1a", 0, 0, 0], ["In", "1f", 0.5, 0, 0.5], ["Te", "2i", 0.0766, 0.8259, 0.6523], ["Te", "2i", 0.2215, 0.5085, 0.9205], ["Te", "2i", 0.4861, 0.0241, 0.1659], ["O", "2i", 0.1107, 0.465, 0.1026], ["O", "2i", 0.1648, 0.2218, 0.4293], ["O", "2i", 0.184, 0.7561, 0.9228], ["O", "2i", 0.2338, 0.5731, 0.7342], ["O", "2i", 0.2395, 0.1287, 0.9023], ["O", "2i", 0.2743, 0.8955, 0.1481], ["O", "2i", 0.2936, 0.8137, 0.5306], ["O", "2i", 0.4068, 0.0767, 0.6727]]}}, "measured": ["Measured at 298 K: a = 5.808 Å, b = 7.746 Å, c = 11.288 Å, α = 79.55°, β = 89.42° and γ = 69.38° (Bae et al., Inorganic Chemistry, 2014; COD 4341257). The relaxed volume is 2.2% larger. In the measured cell, the relaxed fractional coordinates put every atom within 0.24 Å of its measured place."], "notes_on_the_results": {"notes": ["Relaxed Cs₂In₂(Te₄O₁₀)(TeO₃)₂ (its formula unit is taken as CsInTe₃O₈): space group P-1, 26 atoms in the primitive cell, 18.33 Å³ per atom, 5.29 g/cm³", "Neighbours: Cs has 10 O at 2.98 to 3.74 Å [1 more O at 4.20 Å]. In1 and In2 have 6 O at 2.18 to 2.22 Å [InO₆ octahedron, angles 86 to 94°]. Te1 and Te3 have 3 O at 1.90 to 1.95 Å [TeO₃ trigonal pyramid]. Te2 has 4 O at 1.92 to 2.24 Å. O1 has 2 Te at 1.94 and 2.24 Å (102° apart) and 1 Cs at 3.19 Å. O2 and O7 have 1 Te at 1.90 to 1.91 Å, 1 In at 2.18 to 2.21 Å (Te–O–In 118 to 119°) and 2 Cs (1 at 2.98 to 3.06 and 1 at 3.49 to 3.74 Å). O3 has 1 Te at 1.92 Å and 1 In at 2.21 Å (Te–O–In 142°). O4 has 2 Te at 1.95 and 2.13 Å (119° apart) and 2 Cs at 3.26 and 3.45 Å. O5 and O8 have 1 Te at 1.91 to 1.94 Å, 1 In at 2.21 Å (Te–O–In 115 to 133°) and 1 Cs at 3.27 to 3.55 Å. O6 has 1 Te at 1.92 Å, 1 In at 2.22 Å (Te–O–In 118°) and 1 Cs at 3.00 Å. The shortest Cs–Te distance is 4.11 Å.", "Formation energy: −1.398 eV per atom, from bcc Cs (space group Im-3m), fcc In (space group Fm-3m, not its usual form), trigonal Te (space group P3_121) and O₂ molecules.", "Magnetism: no moments survive from a start with parallel spins.", "Band gap (rVV10): 2.86 eV, direct, at the zone-boundary point k = (0.5, 0.5, 0.5). The conduction bands are as low at a point near k = (0.44, 0.6, 0.5), to within 0.01 eV. Here k is in the reciprocal axes of the conventional cell."]}, "run_times": {"this_calculation": ["The learned potential PET-MAD, first guess at the structure, which DFT may not use (26 atoms): 19 s on 4 vCPUs (Intel Xeon).", "VASP, rVV10 single point, 2 runs (26 atoms): 2.4 min (12 k-points, spin-polarised, light settings) and 5.2 min (48 k-points) on 32 vCPUs (AMD EPYC).", "The learned potential PET-OMat, finite-difference Hessian to precondition DFT's relaxation (26 atoms): 16 s on 4 vCPUs (Intel Xeon).", "VASP, rVV10 relaxation (26 atoms, 12 k-points, 7 steps): 8.0 min on 32 vCPUs (AMD EPYC).", "VASP, rVV10 single point with band energies (26 atoms, 24 k-points, bands at 126 k-points): 12 min on 32 vCPUs (AMD EPYC).", "Together these used 15 vCPU-hours."]}}